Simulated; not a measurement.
{"formula": "RhPt2Cu5", "space_group": "I4/mmm", "property": "Bader charges", "method": {"name": "r²SCAN, with Bader's analysis of the density", "program": "our DFT code", "known_error": "In our tests on over 100 crystals, our DFT code's and VASP's mean charges of an element differed by 0.01 e in the median, and by about 0.3 e at most, in perchlorates, where our DFT code's match a calculation with all the electrons."}, "notes": ["A Bader charge is not an oxidation state: in a salt it's usually smaller, and in an alloy it also counts how the atoms share the space.", "Our own script averages the atoms' charges, and gives any maximum of the density on a bond between two like atoms of a non-metal or metalloid to those atoms.", "Electrons between the atoms, as in an electride, count as an atom's unless the density has a maximum there.", "The values leave out spin–orbit coupling."], "values": {"mean_charges_e": {"Rh": -0.15, "Pt": -0.61, "Cu": 0.27}, "mean_basin_volumes_Å3": {"Rh": 14.7, "Pt": 17.4, "Cu": 10.6}}, "structure": {"cell": {"a": 5.365, "c": 7.141}, "sites": [["Rh", "2a", 0, 0, 0], ["Pt", "4c", 0, 0.5, 0], ["Cu", "2b", 0, 0, 0.5], ["Cu", "8f", 0.25, 0.25, 0.25]], "relaxed_in": "r²SCAN", "starting_structure": "a calculated one from the Alexandria database"}, "ground_state": {"method": "r²SCAN", "program": "our DFT code", "energy_above_hull_meV_per_atom": 63, "magnetic_order": "none"}, "run_times": {"this_property": ["Our DFT code, r²SCAN single point with Bader charges (8 atoms, 10×10×10 k-mesh): 18 s on 4 vCPUs (AMD EPYC)."]}}